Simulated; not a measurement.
{"formula": "Rb2PbInCl5", "space_group": "Cmc2_1", "property": "orbital make-up of the electronic states", "method": {"name": "r²SCAN+rVV10, with Löwdin's projections of the states", "program": "our DFT code", "known_error": "In our tests on 61 crystals, our DFT code and VASP agreed within 0.05 eV on a centre and 1 point on a share nine times in ten, but another choice of orbitals often changes a share by 10 to 60% of itself, and typically moves a centre by 0.1 eV, or by 0.3 for an early metal's d and 0.7 for a metal's p."}, "notes": ["Our DFT code projects the states on free atoms' orbitals, made orthogonal by Löwdin's method, and our own script averages over energy, so counts and shares are approximate.", "A shell's centre is the mean energy of the middle 80% of its filled states, over all its element's atoms, and its marks are the means around their 10% and 90% points. Its count includes its share of the bonds, so a formally empty shell has one too.", "Energies are from the valence-band top, and states are counted down to −17 eV. A shell may have gaps between its marks, so its centre is a mean and needn't be a level. Weight in a distant band can pull a mark far out, and the centre too.", "The shares of the highest filled and the lowest empty state are means over any states that are degenerate with them. Those within 0.3 eV can differ, since a flatter band nearby can outweigh that state.", "The rest of the states lies in shells that aren't named, such as most elements' outer s, or in no orbital, as between the atoms. Most metals' empty p shells aren't projected on, so their neighbours' counts and shares take in part of that weight.", "These states are calculated without spin–orbit coupling, which would split In 5p, Pb 6p and Rb 4p.", "The remaining notes are on the crystal's structure and ground state.", "Without spin–orbit coupling, the gap in r²SCAN+rVV10 of a halide of Tl or Pb is typically about 10% too narrow.", "With spin–orbit coupling a gap in r²SCAN+rVV10 is usually too narrow, so it needn't be nearer the real one than the gap without."], "caution": "The crystal's structure or ground state is in some doubt; see the notes after the results.", "structure": {"cell": {"a": 4.271, "b": 21.849, "c": 12.222}, "sites": [["Rb", "4a", 0, 0.1161, 0], ["Rb", "4a", 0, 0.1208, 0.4236], ["Pb", "4a", 0, 0.2237, 0.7154], ["In", "4a", 0, 0.4956, 0.205], ["Cl", "4a", 0, 0.0918, 0.717], ["Cl", "4a", 0, 0.2903, 1.0577], ["Cl", "4a", 0, 0.2891, 0.3742], ["Cl", "4a", 0, 0.3535, 0.7137], ["Cl", "4a", 0, 0.4996, 0.9317]], "relaxed_in": "r²SCAN+rVV10", "starting_structure": "a calculated one from the Alexandria database"}, "values": {"filled_shells": {"Rb 4p": {"electrons_per_atom": 6.0, "centre_eV": -10.83, "lower_mark_eV": -10.9, "upper_mark_eV": -10.7}, "Pb 6s": {"electrons_per_atom": 2.0, "centre_eV": -7.27, "lower_mark_eV": -8.9, "upper_mark_eV": -1.8}, "Pb 6p": {"electrons_per_atom": 1.3, "centre_eV": null, "lower_mark_eV": null, "upper_mark_eV": -3.2}, "In 5s": {"electrons_per_atom": 1.8, "centre_eV": -2.81, "lower_mark_eV": -5.4, "upper_mark_eV": -0.4}, "In 5p": {"electrons_per_atom": 0.9, "centre_eV": null, "lower_mark_eV": null, "upper_mark_eV": -1.0}, "Cl 3p": {"electrons_per_atom": 5.6, "centre_eV": -3.2, "lower_mark_eV": -4.5, "upper_mark_eV": -2.2}}, "shares_within_0.3_eV_of_the_valence_band_top_percent": {"In 5s": 48, "Cl 3p": 40, "In 5p": 7, "Pb 6p": 1, "Pb 6s": 1, "the rest": 2}, "shares_within_0.3_eV_of_the_conduction_band_bottom_percent": {"In 5p": 65, "Pb 6p": 12, "Cl 3p": 9, "In 5s": 1, "the rest": 14}, "shares_of_the_highest_filled_state_percent": {"In 5s": 51, "Cl 3p": 41, "In 5p": 6, "Pb 6s": 1, "Pb 6p": 1, "the rest": 1}, "shares_of_the_lowest_empty_state_percent": {"In 5p": 69, "Pb 6p": 9, "Cl 3p": 8, "the rest": 13}}, "ground_state": {"method": "r²SCAN+rVV10", "program": "our DFT code", "energy_above_hull_meV_per_atom": 64, "magnetic_order": "none"}, "notes_on_the_results": {"notes": ["Part of Pb 6p lies far down, among the s bands, which pull its lower mark down to −15.5 eV, and can pull its centre too, which comes out at −5.74 eV, so neither is given as a value.", "Part of In 5p lies far down, among the s bands, which pull its lower mark down to −15.5 eV, and can pull its centre too, which comes out at −5.32 eV, so neither is given as a value.", "The highest energy at which Rb 4p holds most of the states is −10.72 eV, and the next band begins 2.30 eV above that.", "The remaining notes are on the crystal's structure and ground state.", "The crystal's relaxation moved far from the starting structure."]}, "run_times": {"this_property": ["Our DFT code, r²SCAN+rVV10 single point with density of states (18 atoms, 108 k-points, 845-point k-mesh for the density of states): 4.2 min on 16 vCPUs (Intel Xeon)."]}}